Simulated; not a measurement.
{"formula": "KCl5", "space_group": "Cm", "property": "band gap", "method": {"name": "HSE06, without phonons or spin–orbit coupling, but for the values that name the coupling", "program": "dft", "known_error": "In our tests on 150 semiconductors to which it gave 1 to 4 eV, HSE06 missed the measured gap by 0.3 eV on average, and was up to about 1 eV too narrow in ionic ones."}, "notes": ["Coordinates of k are in the reciprocal axes of the conventional cell.", "The remaining notes are on the crystal's structure and ground state.", "DFT overbinds the Cl₃⁻ ion. In our test of the free ion, Cl⁻ and Cl₂ bind by 1.07 eV in CCSD(T), but by 1.50 in r²SCAN and 1.29 in HSE06. So a crystal that holds it can seem more stable than it is, by about that difference for each ion. In our tests on three salts of Br₃⁻ and I₃⁻, which are measured from the solid halogens, r²SCAN and HSE06 differed by under 0.1 eV, against 0.6 to 0.7 for those of F₃⁻."], "caution": "The crystal's structure or ground state is in some doubt; see the notes after the results.", "structure": {"cell": {"a": 7.763, "b": 5.886, "c": 8.491, "beta": 115.38}, "sites": [["K", "2a", 0, 0, 0], ["Cl", "2a", 0.0315, 0, 0.6319], ["Cl", "2a", 0.2644, 0, 0.4106], ["Cl", "2a", 0.3169, 0, 0.8363], ["Cl", "2a", 0.4478, 0, 0.2966], ["Cl", "2a", 0.6471, 0, 0.0789]], "relaxed_in": "r²SCAN+rVV10", "starting_structure": "a calculated one from the Alexandria database"}, "values": {"band_gap_eV": 3.66, "gap_type": "indirect", "valence_top_at": "zone-boundary point k = (1, 0, −0.5)", "conduction_bottom_at": "zone-boundary point k = (0, 0, 0.5)", "least_direct_gap_eV": 3.74, "least_direct_gap_at": "zone-boundary point k = (1, 0, −0.5)", "band_gap_with_spin_orbit_eV": 3.65}, "ground_state": {"method": "r²SCAN+rVV10", "program": "dft", "energy_above_hull_meV_per_atom": 36, "band_gap_eV": 2.53, "magnetic_order": "none"}, "notes_on_the_results": {"notes": ["The gap with spin–orbit coupling is HSE06's, less the 0.01 eV that the coupling takes from the gap in r²SCAN on this structure.", "The remaining notes are on the crystal's structure and ground state.", "The crystal's relaxation moved far from the starting structure."]}, "run_times": {"this_property": ["HSE06 single point with band energies (6 atoms, 63 k-points, bands at 6 k-points): 13 s on 16 vCPUs (AMD EPYC).", "r²SCAN single point, 2 runs (6 atoms): 7 s (63 k-points) and 16 s (288 k-points) on 4 vCPUs (AMD EPYC).", "r²SCAN single point with band energies, 3 runs (6 atoms, 63 k-points): from 8 s (bands at 15 k-points) to 15 s (bands at 108 k-points) on 4 vCPUs (AMD EPYC), summing to 34 s.", "r²SCAN+SOC single point with band energies (6 atoms, 63 k-points, with a search for the band edges over many further k-points): 18 s on 16 vCPUs (Intel Xeon).", "Together these used 12 vCPU-minutes.", "Of these, the runs added for a study of the band edges with spin–orbit coupling (methods run: r²SCAN, r²SCAN+SOC) used 8.6 vCPU-minutes.", "A calculation may also rest on runs that weren't added for it."]}}